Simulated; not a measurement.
{"material": "amorphous Ga₀.₉Al₀.₁O₁.₀₉N₀.₂₇ on GaN", "family": "amorphous insulators on GaN and silicon carbide", "design": {"channel": "GaN", "host": "Ga", "guest": "Al", "share": 0.1, "nitrogen": 0.2}, "what": "one periodic stack of amorphous Ga₀.₉Al₀.₁O₁.₀₉N₀.₂₇ and GaN(0001), with two interfaces", "formula": "Al6Ga171H18N137O69", "method": "Quenched from the melt with the learned potential PET-MAD, and partly relaxed in r²SCAN with the channel's inner planes held. The barriers use this stack's line-up, HSE06 edges for the channel, and dielectric-dependent PBE0 edges for the vibrating glass. The channel is two mirrored halves, whose backs are capped with hydrogen and face each other across a gap.", "check_against_measurements": {"summary": "Barriers for holes were compared with 18 photoemission values from three groups, mostly of simple oxides on GaN. A change of insulator within one group's values was 0.63 eV off, against 1.03 eV for predicting no change, but among the metal oxides alone it was hardly better than predicting no change. Barriers for electrons failed the same check (1.6 eV off, no better than no change), and oxynitrides, the interface's own dipole and the other properties are unchecked.", "properties": {"barrier for holes": {"bar": "missed, with an error in a change of 0.63 eV, where 0.5 was allowed and predicting no change gives 1.03", "least_change_taken_as_resolved": "0.65 eV"}}, "failed": {"barrier for electrons": "an error in a change of 1.63 eV, against a bar of 0.50 and 1.60 for predicting no change"}}, "known_limit": "Against 12 measured cases on GaN and SiC, ten of this method's conduction edges were within about 0.8 eV, as often high as low. MgO's was about 3 eV too low, and that of an oxide of Al and Ti 1.5 eV too high. So a change in the barrier for electrons between insulators was no better than predicting none.", "caveats": ["By our own rule, a cell is partly crystallised if its cations' strongest Bragg peak is over half a perfect crystal's. Glassy ones have 0.15 to 0.4 of it, and some lie between.", "The hybrid's gaps of these glasses can miss those of real films by about 2 eV either way. Silica's is 9.9 eV against a measured 8.9 (Afanas'ev and Stesmans, 2000), and MgO's barriers on GaN are 2.3 eV for holes and 0.1 for electrons, against a measured 1.2 and 2.8 (Supardan and colleagues, 2019)."], "against_photoemission": "This very pair wasn't compared. In the check's Ga₂O₃ on GaN, the insulator's conduction edge over the channel's valence edge is 0.38 eV below one group's measured value, and the barrier for holes is within 0.1 eV of one group's measured value. Nitrogen moves the valence edge, and this design may miss by another amount.", "quench_ps": 13.8, "partly_crystallised": false, "strongest_bragg_peak_of_the_cations": 0.178, "barriers_ev": {"electrons": 0.025, "holes": 0.875}, "r2scan_gap_at_one_k_point_ev": 1.413, "largest_force_left_ev_angstrom": 0.119, "structure_from_learned_potential": {"lattice_angstrom": [[9.567, 5.524, 0.0], [-9.567, 5.524, 0.0], [0.0, 0.0, 48.567]], "sites_fractional": [["Ga", 1.0, 0.496, 0.577], ["Ga", 0.1654, 0.8324, 0.5772], ["Ga", 0.0032, 0.0017, 0.578], ["Ga", 0.1702, 0.3298, 0.5778], ["Ga", 0.3313, 0.6613, 0.5758], ["Ga", 0.3353, 0.1646, 0.5782], ["Ga", 0.4995, 0.4987, 0.577], ["Ga", 0.6672, 0.833, 0.5771], ["Ga", 0.5016, 0.9952, 0.5768], ["Ga", 0.6645, 0.3278, 0.5791], ["Ga", 0.8347, 0.6644, 0.5768], ["Ga", 0.8344, 0.165, 0.5764], ["N", 0.1652, 0.6642, 0.5644], ["N", 0.3349, 0.9981, 0.5648], ["N", 0.1704, 0.1646, 0.5643], ["N", 0.3335, 0.4965, 0.5636], ["N", 0.4995, 0.8289, 0.5638], ["N", 0.5009, 0.3322, 0.5651], ["N", 0.6676, 0.6656, 0.5645], ["N", 0.8341, 0.9984, 0.5642], ["N", 0.6668, 0.1641, 0.5641], ["N", 0.8312, 0.4952, 0.5646], ["N", 0.9982, 0.8332, 0.5642], ["N", 0.0036, 0.3312, 0.5646], ["Ga", 0.1663, 0.6665, 0.5241], ["Ga", 0.3334, 1.0, 0.5244], ["Ga", 0.1673, 0.1664, 0.5243], ["Ga", 0.3333, 0.4992, 0.5238], ["Ga", 0.5002, 0.833, 0.5238], ["Ga", 0.5002, 0.333, 0.5246], ["Ga", 0.6668, 0.6666, 0.5242], ["Ga", 0.8337, 0.9997, 0.5242], ["Ga", 0.6667, 0.1668, 0.5242], ["Ga", 0.8326, 0.499, 0.5244], ["Ga", 0.9996, 0.8337, 0.5242], ["Ga", 0.0009, 0.3332, 0.5243], ["N", 0.0, 0.5, 0.5111], ["N", 0.1667, 0.8333, 0.5111], ["N", 0.0, 0.0, 0.5111], ["N", 0.1667, 0.3333, 0.5111], ["N", 0.3333, 0.6667, 0.5111], ["N", 0.3333, 0.1667, 0.5111], ["N", 0.5, 0.5, 0.5111], ["N", 0.6667, 0.8333, 0.5111], ["N", 0.5, 0.0, 0.5111], ["N", 0.6667, 0.3333, 0.5111], ["N", 0.8333, 0.6667, 0.5111], ["N", 0.8333, 0.1667, 0.5111], ["Ga", 0.0, 0.5, 0.4708], ["Ga", 0.1667, 0.8333, 0.4708], ["Ga", 0.0, 0.0, 0.4708], ["Ga", 0.1667, 0.3333, 0.4708], ["Ga", 0.3333, 0.6667, 0.4708], ["Ga", 0.3333, 0.1667, 0.4708], ["Ga", 0.5, 0.5, 0.4708], ["Ga", 0.6667, 0.8333, 0.4708], ["Ga", 0.5, 0.0, 0.4708], ["Ga", 0.6667, 0.3333, 0.4708], ["Ga", 0.8333, 0.6667, 0.4708], ["Ga", 0.8333, 0.1667, 0.4708], ["N", 0.1667, 0.6667, 0.4576], ["N", 0.3333, 1.0, 0.4576], ["N", 0.1667, 0.1667, 0.4576], ["N", 0.3333, 0.5, 0.4576], ["N", 0.5, 0.8333, 0.4576], ["N", 0.5, 0.3333, 0.4576], ["N", 0.6667, 0.6667, 0.4576], ["N", 0.8333, 1.0, 0.4576], ["N", 0.6667, 0.1667, 0.4576], ["N", 0.8333, 0.5, 0.4576], ["N", 0.0, 0.8333, 0.4576], ["N", 1.0, 0.3333, 0.4576], ["Ga", 0.1667, 0.6667, 0.4173], ["Ga", 0.3333, 1.0, 0.4173], ["Ga", 0.1667, 0.1667, 0.4173], ["Ga", 0.3333, 0.5, 0.4173], ["Ga", 0.5, 0.8333, 0.4173], ["Ga", 0.5, 0.3333, 0.4173], ["Ga", 0.6667, 0.6667, 0.4173], ["Ga", 0.8333, 1.0, 0.4173], ["Ga", 0.6667, 0.1667, 0.4173], ["Ga", 0.8333, 0.5, 0.4173], ["Ga", 0.0, 0.8333, 0.4173], ["Ga", 1.0, 0.3333, 0.4173], ["N", 0.0, 0.5, 0.4041], ["N", 0.1667, 0.8333, 0.4041], ["N", 0.0, 0.0, 0.4041], ["N", 0.1667, 0.3333, 0.4041], ["N", 0.3333, 0.6667, 0.4041], ["N", 0.3333, 0.1667, 0.4041], ["N", 0.5, 0.5, 0.4041], ["N", 0.6667, 0.8333, 0.4041], ["N", 0.5, 0.0, 0.4041], ["N", 0.6667, 0.3333, 0.4041], ["N", 0.8333, 0.6667, 0.4041], ["N", 0.8333, 0.1667, 0.4041], ["Ga", 0.0, 0.5, 0.3638], ["Ga", 0.1667, 0.8333, 0.3638], ["Ga", 0.0, 0.0, 0.3638], ["Ga", 0.1667, 0.3333, 0.3638], ["Ga", 0.3333, 0.6667, 0.3638], ["Ga", 0.3333, 0.1667, 0.3638], ["Ga", 0.5, 0.5, 0.3638], ["Ga", 0.6667, 0.8333, 0.3638], ["Ga", 0.5, 0.0, 0.3638], ["Ga", 0.6667, 0.3333, 0.3638], ["Ga", 0.8333, 0.6667, 0.3638], ["Ga", 0.8333, 0.1667, 0.3638], ["N", 0.1667, 0.6667, 0.3506], ["N", 0.3333, 1.0, 0.3506], ["N", 0.1667, 0.1667, 0.3506], ["N", 0.3333, 0.5, 0.3506], ["N", 0.5, 0.8333, 0.3506], ["N", 0.5, 0.3333, 0.3506], ["N", 0.6667, 0.6667, 0.3506], ["N", 0.8333, 1.0, 0.3506], ["N", 0.6667, 0.1667, 0.3506], ["N", 0.8333, 0.5, 0.3506], ["N", 0.0, 0.8333, 0.3506], ["N", 1.0, 0.3333, 0.3506], ["H", 0.3333, 1.0, 0.3296], ["H", 0.1667, 0.1667, 0.3296], ["H", 0.3333, 0.5, 0.3296], ["H", 0.5, 0.8333, 0.3296], ["H", 0.6667, 0.6667, 0.3296], ["H", 0.6667, 0.1667, 0.3296], ["H", 0.8333, 0.5, 0.3296], ["H", 0.0, 0.8333, 0.3296], ["H", 1.0, 0.3333, 0.3296], ["Ga", 0.0031, 0.5018, 0.9999], ["Ga", 0.1661, 0.8283, 0.0002], ["Ga", 0.001, 0.0028, 0.0026], ["Ga", 0.1692, 0.3346, 0.9977], ["Ga", 0.3379, 0.6644, 0.0003], ["Ga", 0.3327, 0.1634, 0.0023], ["Ga", 0.5001, 0.4964, 0.9996], ["Ga", 0.6687, 0.8362, 0.0003], ["Ga", 0.4954, 0.9978, 0.9992], ["Ga", 0.6666, 0.3365, 0.0021], ["Ga", 0.8363, 0.6749, 0.9984], ["Ga", 0.8313, 0.1669, 0.0003], ["N", 0.1709, 0.6648, 0.0134], ["N", 0.3311, 0.9959, 0.0138], ["N", 0.1699, 0.1712, 0.0138], ["N", 0.3344, 0.4978, 0.0132], ["N", 0.5, 0.8345, 0.0132], ["N", 0.4988, 0.3323, 0.0144], ["N", 0.6646, 0.6662, 0.0123], ["N", 0.8319, 0.0019, 0.0142], ["N", 0.6646, 0.1654, 0.0129], ["N", 0.8363, 0.5056, 0.0123], ["N", 0.0044, 0.8363, 0.0137], ["N", 0.9998, 0.3319, 0.0122], ["Ga", 0.1677, 0.6666, 0.0535], ["Ga", 0.3331, 0.999, 0.0537], ["Ga", 0.1674, 0.1682, 0.0537], ["Ga", 0.3333, 0.4993, 0.0531], ["Ga", 0.4999, 0.8336, 0.0533], ["Ga", 0.4997, 0.3337, 0.0541], ["Ga", 0.6664, 0.6665, 0.0529], ["Ga", 0.8327, 0.0002, 0.054], ["Ga", 0.6663, 0.1658, 0.0534], ["Ga", 0.8344, 0.5017, 0.053], ["Ga", 0.0007, 0.8334, 0.0536], ["Ga", 0.0006, 0.3331, 0.0529], ["N", 0.0, 0.5, 0.0667], ["N", 0.1667, 0.8333, 0.0667], ["N", 0.0, 0.0, 0.0667], ["N", 0.1667, 0.3333, 0.0667], ["N", 0.3333, 0.6667, 0.0667], ["N", 0.3333, 0.1667, 0.0667], ["N", 0.5, 0.5, 0.0667], ["N", 0.6667, 0.8333, 0.0667], ["N", 0.5, 0.0, 0.0667], ["N", 0.6667, 0.3333, 0.0667], ["N", 0.8333, 0.6667, 0.0667], ["N", 0.8333, 0.1667, 0.0667], ["Ga", 0.0, 0.5, 0.107], ["Ga", 0.1667, 0.8333, 0.107], ["Ga", 0.0, 0.0, 0.107], ["Ga", 0.1667, 0.3333, 0.107], ["Ga", 0.3333, 0.6667, 0.107], ["Ga", 0.3333, 0.1667, 0.107], ["Ga", 0.5, 0.5, 0.107], ["Ga", 0.6667, 0.8333, 0.107], ["Ga", 0.5, 0.0, 0.107], ["Ga", 0.6667, 0.3333, 0.107], ["Ga", 0.8333, 0.6667, 0.107], ["Ga", 0.8333, 0.1667, 0.107], ["N", 0.1667, 0.6667, 0.1201], ["N", 0.3333, 1.0, 0.1201], ["N", 0.1667, 0.1667, 0.1201], ["N", 0.3333, 0.5, 0.1201], ["N", 0.5, 0.8333, 0.1201], ["N", 0.5, 0.3333, 0.1201], ["N", 0.6667, 0.6667, 0.1201], ["N", 0.8333, 1.0, 0.1201], ["N", 0.6667, 0.1667, 0.1201], ["N", 0.8333, 0.5, 0.1201], ["N", 0.0, 0.8333, 0.1201], ["N", 1.0, 0.3333, 0.1201], ["Ga", 0.1667, 0.6667, 0.1604], ["Ga", 0.3333, 1.0, 0.1604], ["Ga", 0.1667, 0.1667, 0.1604], ["Ga", 0.3333, 0.5, 0.1604], ["Ga", 0.5, 0.8333, 0.1604], ["Ga", 0.5, 0.3333, 0.1604], ["Ga", 0.6667, 0.6667, 0.1604], ["Ga", 0.8333, 1.0, 0.1604], ["Ga", 0.6667, 0.1667, 0.1604], ["Ga", 0.8333, 0.5, 0.1604], ["Ga", 0.0, 0.8333, 0.1604], ["Ga", 1.0, 0.3333, 0.1604], ["N", 0.0, 0.5, 0.1736], ["N", 0.1667, 0.8333, 0.1736], ["N", 0.0, 0.0, 0.1736], ["N", 0.1667, 0.3333, 0.1736], ["N", 0.3333, 0.6667, 0.1736], ["N", 0.3333, 0.1667, 0.1736], ["N", 0.5, 0.5, 0.1736], ["N", 0.6667, 0.8333, 0.1736], ["N", 0.5, 0.0, 0.1736], ["N", 0.6667, 0.3333, 0.1736], ["N", 0.8333, 0.6667, 0.1736], ["N", 0.8333, 0.1667, 0.1736], ["Ga", 0.0, 0.5, 0.2139], ["Ga", 0.1667, 0.8333, 0.2139], ["Ga", 0.0, 0.0, 0.2139], ["Ga", 0.1667, 0.3333, 0.2139], ["Ga", 0.3333, 0.6667, 0.2139], ["Ga", 0.3333, 0.1667, 0.2139], ["Ga", 0.5, 0.5, 0.2139], ["Ga", 0.6667, 0.8333, 0.2139], ["Ga", 0.5, 0.0, 0.2139], ["Ga", 0.6667, 0.3333, 0.2139], ["Ga", 0.8333, 0.6667, 0.2139], ["Ga", 0.8333, 0.1667, 0.2139], ["N", 0.1667, 0.6667, 0.2271], ["N", 0.3333, 1.0, 0.2271], ["N", 0.1667, 0.1667, 0.2271], ["N", 0.3333, 0.5, 0.2271], ["N", 0.5, 0.8333, 0.2271], ["N", 0.5, 0.3333, 0.2271], ["N", 0.6667, 0.6667, 0.2271], ["N", 0.8333, 1.0, 0.2271], ["N", 0.6667, 0.1667, 0.2271], ["N", 0.8333, 0.5, 0.2271], ["N", 0.0, 0.8333, 0.2271], ["N", 1.0, 0.3333, 0.2271], ["H", 0.3333, 1.0, 0.2481], ["H", 0.1667, 0.1667, 0.2481], ["H", 0.3333, 0.5, 0.2481], ["H", 0.5, 0.8333, 0.2481], ["H", 0.6667, 0.6667, 0.2481], ["H", 0.6667, 0.1667, 0.2481], ["H", 0.8333, 0.5, 0.2481], ["H", 0.0, 0.8333, 0.2481], ["H", 1.0, 0.3333, 0.2481], ["O", 0.3297, 0.1818, 0.7913], ["Al", 0.1583, 0.3629, 0.8503], ["O", 0.5322, 0.8553, 0.9091], ["O", 0.3267, 0.1448, 0.9636], ["Ga", 0.4555, 0.1416, 0.8878], ["O", 0.8481, 0.7294, 0.9635], ["Ga", 0.5048, 0.8395, 0.9473], ["N", 0.0172, 0.1014, 0.7763], ["N", 0.4364, 0.9422, 0.8003], ["Ga", 0.9829, 0.639, 0.6336], ["Ga", 0.01, 0.1808, 0.7416], ["Ga", 0.975, 0.9128, 0.7806], ["O", 0.5223, 0.7099, 0.8124], ["O", 0.8215, 0.9864, 0.6667], ["O", 0.4579, 0.124, 0.72], ["N", 0.652, 0.297, 0.6183], ["Al", 0.7913, 0.09, 0.6879], ["O", 0.0757, 0.463, 0.858], ["O", 0.3292, 0.2517, 0.9184], ["Ga", 0.6409, 0.1702, 0.9477], ["N", 0.7567, 0.0818, 0.8193], ["Ga", 0.9184, 0.409, 0.8803], ["O", 0.1764, 0.8082, 0.9621], ["Ga", 0.8634, 0.4139, 0.6877], ["O", 0.9579, 0.6116, 0.7566], ["Ga", 0.6287, 0.6028, 0.699], ["Ga", 0.6367, 0.0504, 0.7904], ["Ga", 0.7155, 0.8766, 0.7383], ["O", 0.4841, 0.4227, 0.7096], ["Ga", 0.14, 0.6498, 0.8467], ["N", 0.3378, 0.7589, 0.8559], ["O", 0.3932, 0.6628, 0.9627], ["Ga", 0.7111, 0.7344, 0.8291], ["Ga", 0.9051, 0.4374, 0.7408], ["O", 0.8034, 0.0678, 0.877], ["Ga", 0.29, 0.3578, 0.701], ["O", 0.1288, 0.8764, 0.7773], ["O", 0.4787, 0.4594, 0.9613], ["O", 0.4719, 0.306, 0.8708], ["O", 0.6931, 0.5633, 0.8347], ["O", 0.2404, 0.9518, 0.8316], ["Ga", 0.6475, 0.4096, 0.8537], ["Ga", 0.485, 0.1355, 0.6346], ["N", 0.3235, 0.7989, 0.709], ["O", 0.3942, 0.5218, 0.9096], ["O", 0.2947, 0.5191, 0.7154], ["O", 0.7007, 0.187, 0.7653], ["O", 0.8226, 0.6518, 0.6158], ["Ga", 0.1877, 0.9083, 0.6485], ["N", 0.7573, 0.3288, 0.8608], ["O", 0.7839, 0.6066, 0.7101], ["Ga", 0.4256, 0.9777, 0.6954], ["Ga", 0.8434, 0.0106, 0.6302], ["Al", 0.3571, 0.503, 0.9445], ["O", 0.0173, 0.5333, 0.7084], ["Ga", 0.2977, 0.9765, 0.9433], ["Ga", 0.3455, 0.3688, 0.8879], ["O", 0.9789, 0.483, 0.6151], ["Ga", 0.0461, 0.8765, 0.841], ["Ga", 0.5543, 0.3046, 0.7051], ["Ga", 0.6472, 0.4269, 0.6451], ["O", 0.9967, 0.723, 0.9183], ["Ga", 0.6945, 0.8772, 0.8916], ["N", 0.6718, 0.8409, 0.6175], ["Ga", 0.0188, 0.349, 0.9416], ["O", 0.0557, 0.7412, 0.8634], ["O", 0.113, 0.981, 0.9302], ["N", 0.8427, 0.9055, 0.9146], ["O", 0.0772, 0.8602, 0.7155], ["Al", 0.9345, 0.8264, 0.9353], ["O", 0.6271, 0.758, 0.8615], ["O", 0.2668, 0.6675, 0.768], ["O", 0.2964, 0.3689, 0.6626], ["O", 0.5005, 0.9786, 0.6151], ["O", 0.101, 0.251, 0.8216], ["O", 0.8406, 0.8185, 0.7526], ["O", 0.2871, 0.4112, 0.7724], ["Ga", 0.4073, 0.697, 0.6991], ["O", 0.6042, 0.8898, 0.765], ["O", 0.0101, 0.041, 0.6152], ["O", 0.0511, 0.9715, 0.8731], ["O", 0.3411, 0.4742, 0.8527], ["O", 0.9976, 0.1798, 0.9231], ["O", 0.8378, 0.1665, 0.6149], ["O", 0.8178, 0.1838, 0.9584], ["Ga", 0.3013, 0.0103, 0.7942], ["O", 0.2112, 0.3399, 0.6151], ["Ga", 0.8459, 0.0226, 0.9447], ["O", 0.0767, 0.6239, 0.8123], ["O", 0.6377, 0.3198, 0.9647], ["O", 0.9968, 0.0523, 0.9669], ["Ga", 0.1158, 0.6984, 0.7793], ["O", 0.6186, 0.0338, 0.7002], ["O", 0.3388, 0.1566, 0.6169], ["O", 0.3865, 0.9853, 0.6588], ["N", 0.9026, 0.8786, 0.818], ["N", 0.1655, 0.052, 0.663], ["O", 0.5203, 0.0632, 0.859], ["O", 0.6462, 0.5826, 0.6612], ["Al", 0.0863, 0.6502, 0.9375], ["Ga", 0.3518, 0.806, 0.895], ["Ga", 0.8309, 0.3148, 0.6323], ["O", 0.966, 0.435, 0.9152], ["O", 0.4419, 0.685, 0.661], ["Ga", 0.3495, 0.5069, 0.6352], ["O", 0.5688, 0.2263, 0.9183], ["O", 0.1456, 0.2555, 0.8778], ["O", 0.0286, 0.5103, 0.9625], ["O", 0.5934, 0.7395, 0.7129], ["Ga", 0.1186, 0.8763, 0.8951], ["N", 0.4819, 0.9936, 0.9588], ["Ga", 0.639, 0.1491, 0.731], ["Ga", 0.48, 0.3046, 0.944], ["O", 0.5394, 0.274, 0.6673], ["O", 0.1299, 0.8139, 0.6138], ["N", 0.0876, 0.7324, 0.6634], ["Ga", 0.4416, 0.7748, 0.7861], ["Ga", 0.9813, 0.0822, 0.8897], ["Ga", 0.1149, 0.0322, 0.6989], ["N", 0.7396, 0.338, 0.718], ["Ga", 0.2054, 0.1936, 0.6378], ["Ga", 0.4884, 0.8155, 0.6308], ["Ga", 0.1374, 0.7215, 0.698], ["Ga", 0.1596, 0.1706, 0.942], ["Ga", 0.9158, 0.7261, 0.7325], ["O", 0.6781, 0.8898, 0.9633], ["O", 0.8362, 0.0597, 0.7233], ["O", 0.8319, 0.4749, 0.6554], ["Ga", 0.2187, 0.4933, 0.7512], ["O", 0.5118, 0.5194, 0.6158], ["O", 0.0214, 0.3624, 0.7491], ["N", 0.3165, 0.9609, 0.9024], ["Ga", 0.4405, 0.6639, 0.8481], ["N", 0.1443, 0.1943, 0.7163], ["O", 0.853, 0.2561, 0.67], ["O", 0.3449, 0.6533, 0.6138], ["Al", 0.3895, 0.9296, 0.8382], ["Ga", 0.6783, 0.6826, 0.6291], ["Ga", 0.7192, 0.1428, 0.8524], ["O", 0.2322, 0.6788, 0.9188], ["Ga", 0.2076, 0.2448, 0.7893], ["Ga", 0.9254, 0.0977, 0.811], ["N", 0.1838, 0.3531, 0.958]]}, "structure_after_r2scan": {"lattice_angstrom": [[9.567, 5.524, 0.0], [-9.567, 5.524, 0.0], [0.0, 0.0, 48.567]], "sites_fractional": [["Ga", 0.9993, 0.4969, 0.5774], ["Ga", 0.165, 0.8335, 0.5777], ["Ga", 0.0024, 0.0027, 0.5783], ["Ga", 0.1699, 0.3307, 0.5781], ["Ga", 0.3312, 0.6621, 0.5761], ["Ga", 0.3345, 0.1652, 0.5786], ["Ga", 0.4987, 0.4991, 0.5773], ["Ga", 0.667, 0.8337, 0.5775], ["Ga", 0.5013, 0.9959, 0.5773], ["Ga", 0.6636, 0.3282, 0.5795], ["Ga", 0.8345, 0.665, 0.5771], ["Ga", 0.8336, 0.166, 0.5769], ["N", 0.165, 0.6652, 0.5646], ["N", 0.3347, 0.9988, 0.565], ["N", 0.1699, 0.1653, 0.5644], ["N", 0.3332, 0.4973, 0.5637], ["N", 0.4995, 0.83, 0.564], ["N", 0.5002, 0.3327, 0.5652], ["N", 0.6672, 0.6661, 0.5647], ["N", 0.8334, 0.9996, 0.5643], ["N", 0.6662, 0.1646, 0.5643], ["N", 0.8305, 0.4957, 0.5648], ["N", 0.9979, 0.8342, 0.5644], ["N", 0.003, 0.3319, 0.5649], ["Ga", 0.1663, 0.6665, 0.5244], ["Ga", 0.3335, 0.0001, 0.5247], ["Ga", 0.1673, 0.1665, 0.5245], ["Ga", 0.3333, 0.4992, 0.524], ["Ga", 0.5002, 0.8332, 0.5241], ["Ga", 0.5002, 0.333, 0.5248], ["Ga", 0.6669, 0.6667, 0.5244], ["Ga", 0.8337, 0.9998, 0.5243], ["Ga", 0.6666, 0.1668, 0.5244], ["Ga", 0.8325, 0.499, 0.5246], ["Ga", 0.9995, 0.8338, 0.5244], ["Ga", 0.001, 0.3333, 0.5245], ["N", 0.0, 0.5, 0.5111], ["N", 0.1667, 0.8333, 0.5111], ["N", 0.0, 0.0, 0.5111], ["N", 0.1667, 0.3333, 0.5111], ["N", 0.3333, 0.6667, 0.5111], ["N", 0.3333, 0.1667, 0.5111], ["N", 0.5, 0.5, 0.5111], ["N", 0.6667, 0.8333, 0.5111], ["N", 0.5, 0.0, 0.5111], ["N", 0.6667, 0.3333, 0.5111], ["N", 0.8333, 0.6667, 0.5111], ["N", 0.8333, 0.1667, 0.5111], ["Ga", 0.0, 0.5, 0.4708], ["Ga", 0.1667, 0.8333, 0.4708], ["Ga", 0.0, 0.0, 0.4708], ["Ga", 0.1667, 0.3333, 0.4708], ["Ga", 0.3333, 0.6667, 0.4708], ["Ga", 0.3333, 0.1667, 0.4708], ["Ga", 0.5, 0.5, 0.4708], ["Ga", 0.6667, 0.8333, 0.4708], ["Ga", 0.5, 0.0, 0.4708], ["Ga", 0.6667, 0.3333, 0.4708], ["Ga", 0.8333, 0.6667, 0.4708], ["Ga", 0.8333, 0.1667, 0.4708], ["N", 0.1667, 0.6667, 0.4576], ["N", 0.3333, 1.0, 0.4576], ["N", 0.1667, 0.1667, 0.4576], ["N", 0.3333, 0.5, 0.4576], ["N", 0.5, 0.8333, 0.4576], ["N", 0.5, 0.3333, 0.4576], ["N", 0.6667, 0.6667, 0.4576], ["N", 0.8333, 1.0, 0.4576], ["N", 0.6667, 0.1667, 0.4576], ["N", 0.8333, 0.5, 0.4576], ["N", 0.0, 0.8333, 0.4576], ["N", 1.0, 0.3333, 0.4576], ["Ga", 0.1667, 0.6667, 0.4173], ["Ga", 0.3333, 1.0, 0.4173], ["Ga", 0.1667, 0.1667, 0.4173], ["Ga", 0.3333, 0.5, 0.4173], ["Ga", 0.5, 0.8333, 0.4173], ["Ga", 0.5, 0.3333, 0.4173], ["Ga", 0.6667, 0.6667, 0.4173], ["Ga", 0.8333, 1.0, 0.4173], ["Ga", 0.6667, 0.1667, 0.4173], ["Ga", 0.8333, 0.5, 0.4173], ["Ga", 0.0, 0.8333, 0.4173], ["Ga", 1.0, 0.3333, 0.4173], ["N", 0.0, 0.5, 0.4041], ["N", 0.1667, 0.8333, 0.4041], ["N", 0.0, 0.0, 0.4041], ["N", 0.1667, 0.3333, 0.4041], ["N", 0.3333, 0.6667, 0.4041], ["N", 0.3333, 0.1667, 0.4041], ["N", 0.5, 0.5, 0.4041], ["N", 0.6667, 0.8333, 0.4041], ["N", 0.5, 0.0, 0.4041], ["N", 0.6667, 0.3333, 0.4041], ["N", 0.8333, 0.6667, 0.4041], ["N", 0.8333, 0.1667, 0.4041], ["Ga", 0.0, 0.5, 0.3638], ["Ga", 0.1667, 0.8333, 0.3638], ["Ga", 0.0, 0.0, 0.3638], ["Ga", 0.1667, 0.3333, 0.3638], ["Ga", 0.3333, 0.6667, 0.3638], ["Ga", 0.3333, 0.1667, 0.3638], ["Ga", 0.5, 0.5, 0.3638], ["Ga", 0.6667, 0.8333, 0.3638], ["Ga", 0.5, 0.0, 0.3638], ["Ga", 0.6667, 0.3333, 0.3638], ["Ga", 0.8333, 0.6667, 0.3638], ["Ga", 0.8333, 0.1667, 0.3638], ["N", 0.1667, 0.6667, 0.3506], ["N", 0.3333, 1.0, 0.3506], ["N", 0.1667, 0.1667, 0.3506], ["N", 0.3333, 0.5, 0.3506], ["N", 0.5, 0.8333, 0.3506], ["N", 0.5, 0.3333, 0.3506], ["N", 0.6667, 0.6667, 0.3506], ["N", 0.8333, 1.0, 0.3506], ["N", 0.6667, 0.1667, 0.3506], ["N", 0.8333, 0.5, 0.3506], ["N", 0.0, 0.8333, 0.3506], ["N", 1.0, 0.3333, 0.3506], ["H", 0.3333, 1.0, 0.3296], ["H", 0.1667, 0.1667, 0.3296], ["H", 0.3333, 0.5, 0.3296], ["H", 0.5, 0.8333, 0.3296], ["H", 0.6667, 0.6667, 0.3296], ["H", 0.6667, 0.1667, 0.3296], ["H", 0.8333, 0.5, 0.3296], ["H", 0.0, 0.8333, 0.3296], ["H", 1.0, 0.3333, 0.3296], ["Ga", 0.0028, 0.5037, 0.9999], ["Ga", 0.1656, 0.8293, 0.0], ["Ga", 0.0002, 0.0039, 0.0024], ["Ga", 0.1685, 0.336, 0.9977], ["Ga", 0.3379, 0.6655, 0.0004], ["Ga", 0.332, 0.164, 0.0022], ["Ga", 0.4991, 0.497, 0.9997], ["Ga", 0.6683, 0.8375, 0.0001], ["Ga", 0.4949, 0.9986, 0.9992], ["Ga", 0.6656, 0.3376, 0.0021], ["Ga", 0.8354, 0.6765, 0.9981], ["Ga", 0.8308, 0.1681, 0.0002], ["N", 0.1709, 0.6663, 0.0134], ["N", 0.3307, 0.9967, 0.0137], ["N", 0.1694, 0.1721, 0.0137], ["N", 0.3339, 0.4988, 0.0133], ["N", 0.5, 0.8355, 0.0132], ["N", 0.4977, 0.3329, 0.0144], ["N", 0.6639, 0.6674, 0.0122], ["N", 0.8315, 0.0032, 0.0142], ["N", 0.6643, 0.1666, 0.0129], ["N", 0.8357, 0.5071, 0.0121], ["N", 0.0039, 0.8375, 0.0135], ["N", 0.9991, 0.3334, 0.0122], ["Ga", 0.1678, 0.6668, 0.0534], ["Ga", 0.333, 0.999, 0.0536], ["Ga", 0.1674, 0.1684, 0.0535], ["Ga", 0.3333, 0.4994, 0.0532], ["Ga", 0.4999, 0.8336, 0.0533], ["Ga", 0.4994, 0.3337, 0.054], ["Ga", 0.6662, 0.6665, 0.0528], ["Ga", 0.8326, 0.0004, 0.0539], ["Ga", 0.6662, 0.1658, 0.0534], ["Ga", 0.8344, 0.5019, 0.0529], ["Ga", 0.0008, 0.8335, 0.0534], ["Ga", 0.0005, 0.3331, 0.0528], ["N", 0.0, 0.5, 0.0667], ["N", 0.1667, 0.8333, 0.0667], ["N", 0.0, 0.0, 0.0667], ["N", 0.1667, 0.3333, 0.0667], ["N", 0.3333, 0.6667, 0.0667], ["N", 0.3333, 0.1667, 0.0667], ["N", 0.5, 0.5, 0.0667], ["N", 0.6667, 0.8333, 0.0667], ["N", 0.5, 0.0, 0.0667], ["N", 0.6667, 0.3333, 0.0667], ["N", 0.8333, 0.6667, 0.0667], ["N", 0.8333, 0.1667, 0.0667], ["Ga", 0.0, 0.5, 0.107], ["Ga", 0.1667, 0.8333, 0.107], ["Ga", 0.0, 0.0, 0.107], ["Ga", 0.1667, 0.3333, 0.107], ["Ga", 0.3333, 0.6667, 0.107], ["Ga", 0.3333, 0.1667, 0.107], ["Ga", 0.5, 0.5, 0.107], ["Ga", 0.6667, 0.8333, 0.107], ["Ga", 0.5, 0.0, 0.107], ["Ga", 0.6667, 0.3333, 0.107], ["Ga", 0.8333, 0.6667, 0.107], ["Ga", 0.8333, 0.1667, 0.107], ["N", 0.1667, 0.6667, 0.1201], ["N", 0.3333, 1.0, 0.1201], ["N", 0.1667, 0.1667, 0.1201], ["N", 0.3333, 0.5, 0.1201], ["N", 0.5, 0.8333, 0.1201], ["N", 0.5, 0.3333, 0.1201], ["N", 0.6667, 0.6667, 0.1201], ["N", 0.8333, 1.0, 0.1201], ["N", 0.6667, 0.1667, 0.1201], ["N", 0.8333, 0.5, 0.1201], ["N", 0.0, 0.8333, 0.1201], ["N", 1.0, 0.3333, 0.1201], ["Ga", 0.1667, 0.6667, 0.1604], ["Ga", 0.3333, 1.0, 0.1604], ["Ga", 0.1667, 0.1667, 0.1604], ["Ga", 0.3333, 0.5, 0.1604], ["Ga", 0.5, 0.8333, 0.1604], ["Ga", 0.5, 0.3333, 0.1604], ["Ga", 0.6667, 0.6667, 0.1604], ["Ga", 0.8333, 1.0, 0.1604], ["Ga", 0.6667, 0.1667, 0.1604], ["Ga", 0.8333, 0.5, 0.1604], ["Ga", 0.0, 0.8333, 0.1604], ["Ga", 1.0, 0.3333, 0.1604], ["N", 0.0, 0.5, 0.1736], ["N", 0.1667, 0.8333, 0.1736], ["N", 0.0, 0.0, 0.1736], ["N", 0.1667, 0.3333, 0.1736], ["N", 0.3333, 0.6667, 0.1736], ["N", 0.3333, 0.1667, 0.1736], ["N", 0.5, 0.5, 0.1736], ["N", 0.6667, 0.8333, 0.1736], ["N", 0.5, 0.0, 0.1736], ["N", 0.6667, 0.3333, 0.1736], ["N", 0.8333, 0.6667, 0.1736], ["N", 0.8333, 0.1667, 0.1736], ["Ga", 0.0, 0.5, 0.2139], ["Ga", 0.1667, 0.8333, 0.2139], ["Ga", 0.0, 0.0, 0.2139], ["Ga", 0.1667, 0.3333, 0.2139], ["Ga", 0.3333, 0.6667, 0.2139], ["Ga", 0.3333, 0.1667, 0.2139], ["Ga", 0.5, 0.5, 0.2139], ["Ga", 0.6667, 0.8333, 0.2139], ["Ga", 0.5, 0.0, 0.2139], ["Ga", 0.6667, 0.3333, 0.2139], ["Ga", 0.8333, 0.6667, 0.2139], ["Ga", 0.8333, 0.1667, 0.2139], ["N", 0.1667, 0.6667, 0.2271], ["N", 0.3333, 1.0, 0.2271], ["N", 0.1667, 0.1667, 0.2271], ["N", 0.3333, 0.5, 0.2271], ["N", 0.5, 0.8333, 0.2271], ["N", 0.5, 0.3333, 0.2271], ["N", 0.6667, 0.6667, 0.2271], ["N", 0.8333, 1.0, 0.2271], ["N", 0.6667, 0.1667, 0.2271], ["N", 0.8333, 0.5, 0.2271], ["N", 0.0, 0.8333, 0.2271], ["N", 1.0, 0.3333, 0.2271], ["H", 0.3333, 1.0, 0.2481], ["H", 0.1667, 0.1667, 0.2481], ["H", 0.3333, 0.5, 0.2481], ["H", 0.5, 0.8333, 0.2481], ["H", 0.6667, 0.6667, 0.2481], ["H", 0.6667, 0.1667, 0.2481], ["H", 0.8333, 0.5, 0.2481], ["H", 0.0, 0.8333, 0.2481], ["H", 1.0, 0.3333, 0.2481], ["O", 0.3267, 0.184, 0.7923], ["Al", 0.1578, 0.3658, 0.8505], ["O", 0.5323, 0.8593, 0.9092], ["O", 0.3248, 0.1456, 0.9635], ["Ga", 0.4534, 0.1427, 0.8875], ["O", 0.8463, 0.7305, 0.9632], ["Ga", 0.5042, 0.8412, 0.9473], ["N", 0.0148, 0.1041, 0.7765], ["N", 0.4346, 0.9444, 0.8003], ["Ga", 0.9811, 0.64, 0.6343], ["Ga", 0.0092, 0.1836, 0.7418], ["Ga", 0.973, 0.9157, 0.7806], ["O", 0.5214, 0.7127, 0.8123], ["O", 0.8207, 0.9876, 0.6671], ["O", 0.4574, 0.126, 0.7206], ["N", 0.6501, 0.2978, 0.6187], ["Al", 0.7897, 0.0908, 0.6883], ["O", 0.0753, 0.4663, 0.8582], ["O", 0.3273, 0.254, 0.9184], ["Ga", 0.6381, 0.1707, 0.9474], ["N", 0.7547, 0.0849, 0.8195], ["Ga", 0.9185, 0.4153, 0.8802], ["O", 0.174, 0.8092, 0.962], ["Ga", 0.8626, 0.4152, 0.6881], ["O", 0.955, 0.614, 0.7569], ["Ga", 0.6272, 0.6049, 0.6993], ["Ga", 0.6344, 0.0505, 0.7905], ["Ga", 0.7139, 0.8785, 0.7382], ["O", 0.4829, 0.4249, 0.7097], ["Ga", 0.1402, 0.6529, 0.8465], ["N", 0.3375, 0.7618, 0.8559], ["O", 0.3938, 0.6648, 0.963], ["Ga", 0.7103, 0.7391, 0.829], ["Ga", 0.9039, 0.4399, 0.7411], ["O", 0.8028, 0.0715, 0.8771], ["Ga", 0.2886, 0.36, 0.7014], ["O", 0.126, 0.8785, 0.778], ["O", 0.4756, 0.4589, 0.9614], ["O", 0.4706, 0.3087, 0.8711], ["O", 0.6924, 0.5686, 0.8358], ["O", 0.2391, 0.9546, 0.8319], ["Ga", 0.6471, 0.415, 0.8546], ["Ga", 0.4834, 0.1366, 0.6353], ["N", 0.3214, 0.8002, 0.7099], ["O", 0.3941, 0.5239, 0.9099], ["O", 0.2939, 0.5215, 0.7158], ["O", 0.6977, 0.1875, 0.7655], ["O", 0.8214, 0.6523, 0.616], ["Ga", 0.1847, 0.909, 0.6489], ["N", 0.7561, 0.3329, 0.8612], ["O", 0.7827, 0.6097, 0.7104], ["Ga", 0.4234, 0.9787, 0.696], ["Ga", 0.8421, 0.0121, 0.6307], ["Al", 0.356, 0.505, 0.9446], ["O", 0.0163, 0.5342, 0.7088], ["Ga", 0.2961, 0.9772, 0.9431], ["Ga", 0.3442, 0.3718, 0.8879], ["O", 0.9758, 0.4837, 0.6153], ["Ga", 0.0444, 0.878, 0.8409], ["Ga", 0.5534, 0.3067, 0.7056], ["Ga", 0.646, 0.4273, 0.6457], ["O", 0.9954, 0.7241, 0.918], ["Ga", 0.6939, 0.8805, 0.8915], ["N", 0.6721, 0.8419, 0.6178], ["Ga", 0.0182, 0.3509, 0.9414], ["O", 0.0542, 0.7423, 0.8635], ["O", 0.1107, 0.9818, 0.9302], ["N", 0.8417, 0.908, 0.9144], ["O", 0.0772, 0.8625, 0.7161], ["Al", 0.9321, 0.827, 0.9349], ["O", 0.6266, 0.7615, 0.8616], ["O", 0.2648, 0.6697, 0.7683], ["O", 0.2948, 0.3703, 0.6631], ["O", 0.5011, 0.9802, 0.6156], ["O", 0.0989, 0.2525, 0.8222], ["O", 0.839, 0.8217, 0.7527], ["O", 0.2841, 0.4147, 0.7734], ["Ga", 0.4054, 0.6992, 0.6994], ["O", 0.6038, 0.8911, 0.7652], ["O", 0.0084, 0.0434, 0.6153], ["O", 0.0497, 0.9731, 0.8731], ["O", 0.3406, 0.4776, 0.8529], ["O", 0.9971, 0.1819, 0.923], ["O", 0.8346, 0.1673, 0.6154], ["O", 0.8158, 0.1856, 0.9585], ["Ga", 0.2994, 0.0126, 0.7944], ["O", 0.2115, 0.3416, 0.6152], ["Ga", 0.8452, 0.0249, 0.9445], ["O", 0.0765, 0.6271, 0.8123], ["O", 0.6343, 0.3186, 0.9649], ["O", 0.9952, 0.0533, 0.9668], ["Ga", 0.1136, 0.7009, 0.7792], ["O", 0.6168, 0.0344, 0.7004], ["O", 0.338, 0.1583, 0.6172], ["O", 0.3835, 0.9869, 0.6595], ["N", 0.902, 0.8834, 0.8182], ["N", 0.1623, 0.0529, 0.6633], ["O", 0.5193, 0.0662, 0.8588], ["O", 0.6451, 0.5836, 0.6616], ["Al", 0.0851, 0.6516, 0.9372], ["Ga", 0.3516, 0.8086, 0.8949], ["Ga", 0.8286, 0.3162, 0.633], ["O", 0.9661, 0.4374, 0.9151], ["O", 0.4414, 0.6868, 0.6615], ["Ga", 0.3491, 0.5081, 0.6357], ["O", 0.5659, 0.2262, 0.9181], ["O", 0.1444, 0.2584, 0.8781], ["O", 0.0281, 0.5127, 0.9624], ["O", 0.5918, 0.7422, 0.7129], ["Ga", 0.1177, 0.8781, 0.8949], ["N", 0.4801, 0.9944, 0.9589], ["Ga", 0.6385, 0.1511, 0.7311], ["Ga", 0.4783, 0.3055, 0.9438], ["O", 0.5393, 0.2744, 0.6679], ["O", 0.1279, 0.815, 0.6142], ["N", 0.0847, 0.7335, 0.664], ["Ga", 0.4403, 0.7775, 0.7861], ["Ga", 0.9804, 0.0842, 0.8895], ["Ga", 0.1194, 0.0359, 0.6995], ["N", 0.7388, 0.3399, 0.7184], ["Ga", 0.2043, 0.1954, 0.6382], ["Ga", 0.4897, 0.8172, 0.6313], ["Ga", 0.1356, 0.7225, 0.6985], ["Ga", 0.158, 0.172, 0.9419], ["Ga", 0.9144, 0.7289, 0.7327], ["O", 0.6777, 0.8921, 0.9633], ["O", 0.8355, 0.0618, 0.7237], ["O", 0.8306, 0.4765, 0.656], ["Ga", 0.2167, 0.4953, 0.7515], ["O", 0.5117, 0.5216, 0.616], ["O", 0.0197, 0.3641, 0.7495], ["N", 0.3156, 0.9627, 0.9023], ["Ga", 0.4404, 0.6673, 0.848], ["N", 0.1446, 0.1965, 0.717], ["O", 0.8522, 0.257, 0.6705], ["O", 0.3471, 0.6553, 0.614], ["Al", 0.3882, 0.9321, 0.8381], ["Ga", 0.6782, 0.6839, 0.6297], ["Ga", 0.7181, 0.1468, 0.8525], ["O", 0.2328, 0.6821, 0.919], ["Ga", 0.2048, 0.247, 0.7896], ["Ga", 0.9236, 0.1008, 0.8112], ["N", 0.1828, 0.3548, 0.9581]]}, "definitions": "The barrier for holes is the channel's valence edge less the insulator's, and that for electrons is the insulator's conduction edge less the channel's. By our own rule, the glass's valence edge passes over one filled level for every 20 anions, which in oxides usually puts it 0.2 to 0.7 eV under the highest, and with nitrogen can put it further. Its conduction edge passes over up to as many empty levels that are spread over fewer than ten atoms.", "run_times": ["r²SCAN and HSE06 on the channel's crystal (4 atoms): 11 s on 16 vCPUs (Intel Xeon).", "melt, quench and vibrations of the glass with PET-MAD, 6 runs (123 atoms): 2,472 to 3,175 s each on 4 vCPUs (AMD EPYC).", "r²SCAN relaxation of the glass in the DFT code, 6 runs (123 atoms): 132 to 253 s each on 16 vCPUs (AMD EPYC, Intel Xeon).", "levels of the glass in the DFT code, once with HSE06 and twice with dielectric-dependent PBE0, 6 runs (123 atoms): 309 to 691 s each on 16 vCPUs (AMD EPYC, Intel Xeon).", "melt and quench of the insulator on the channel with PET-MAD, 10 runs (311 atoms): 1,195 to 1,805 s each on 16 vCPUs (AMD EPYC, Intel Xeon).", "r²SCAN relaxation of the stack in the DFT code, 10 runs (401 atoms): 343 to 696 s each on 16 vCPUs (AMD EPYC, Intel Xeon)."]}